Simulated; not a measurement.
{"formula": "AlN", "space_group": "P6_3mc", "property": "a dopant's or impurity's charge states, levels and formation energy", "of": {"defect": "As on N's site"}, "series": ["Guests on N's site in AlN (P6_3mc)", "As on N's site in different crystals"], "results": {"r²SCAN": {"method": {"name": "r²SCAN supercell at one k-point, searched from several starting structures in PBEsol, with more supplied afterwards, corrected for its size, and set against HSE06's band edges, with the energies of the states that are stable or nearly so from a larger supercell of 156 atoms", "program": "VASP 6.6.1 for the supercells and the alignment of the band edges, and our DFT code for the host's permittivities, gap in HSE06 and competing phases, with our own scripts for the search, the relaxations and the size correction", "known_error": "As it's run here, against 16 measured levels of s and p elements on a site (12 in Si or Ge), this method was 0.09 eV off on average, or 7% of the gap (34% at worst), where guessing mid-gap is 31% off. That passed our mark. It gave no value for 2 more. The tests of the method as it's run here weren't blind: the calculation, and our rules for which values count, were refined after results on those cases had been seen, though nothing was fitted to them. Formation energies were checked only for 8 interstitial 3d metals in Si, and were 0.43 eV (16%) from measured ones on average, and mostly too low.", "formation_energies": "They are VASP's, all lowered by 0.17 eV, which is our DFT code's difference from it on single points at a charge of 0, each with its own elements. That is because VASP's PAW files here are lighter."}, "values": {"host_band_gap_in_HSE06_eV": 5.6, "stable_charges": [6, 3, 2, 1, 0], "further_charges_may_be_stable": true, "transition_levels": [{"charges": "+6/+3", "above_valence_band_eV": 0.18, "below_conduction_band_eV": 5.42}, {"charges": "+3/+2", "above_valence_band_eV": 0.36, "below_conduction_band_eV": 5.23}, {"charges": "+2/+1", "above_valence_band_eV": 0.74, "below_conduction_band_eV": 4.86}, {"charges": "+1/0", "above_valence_band_eV": 1.43, "below_conduction_band_eV": 4.17}], "formation_energy_with_fermi_level_at_valence_band_top_eV": {"+6": 0.62, "+5": 1.41, "+4": 1.18, "+3": 1.15, "+2": 1.52, "+1": 2.26, "0": 3.69, "-1": 9.44, "-2": 15.59}, "formation_energy_with_fermi_level_in_mid_gap_eV": 3.69, "growth_for_these_energies": {"favours_the_defect": "most", "chemical_potentials_from_elements_at_0_K_eV": {"As": -1.25, "N": -3.26}, "in_equilibrium_with": ["solid AlAs from the Materials Project"]}, "unpaired_electrons": {"+6": 0, "+3": null, "+2": 2, "+1": 1, "0": 0}, "capture_of_a_carrier": {"charge_before": 1, "captures": "electron", "zero_phonon_line_eV": 4.17, "relaxation_energy_eV": 0.63, "mean_phonon_energy_meV": 75, "huang_rhys_factor": 8.4, "classical_barrier_to_nonradiative_capture_eV": 4.97, "emission_peak_if_radiative_eV": 3.54, "emission_width_at_300_K_eV": 0.54}}, "bader_charges": {"method": "Bader's partition of r²SCAN's density in our DFT code, on VASP's structures and spins, in units of e. They are usually much smaller than formal charges.", "by_the_cell's_charge": {"+6": {"guest": 1.31, "atom_that_it_replaces": -2.5, "nearest_neighbours": [{"element": "N", "count": 3, "mean_charge": -2.13, "in_the_perfect_crystal": -2.5}]}, "+3": {"guest": -0.74, "atom_that_it_replaces": -2.5, "nearest_neighbours": [{"element": "Al", "count": 1, "mean_charge": 2.46, "in_the_perfect_crystal": 2.5}, {"element": "N", "count": 1, "mean_charge": -1.99, "in_the_perfect_crystal": -2.5}]}, "+2": {"guest": -1.3, "atom_that_it_replaces": -2.5, "nearest_neighbours": [{"element": "Al", "count": 4, "mean_charge": 2.46, "in_the_perfect_crystal": 2.5}]}, "+1": {"guest": -1.79, "atom_that_it_replaces": -2.5, "nearest_neighbours": [{"element": "Al", "count": 4, "mean_charge": 2.46, "in_the_perfect_crystal": 2.5}]}, "0": {"guest": -2.32, "atom_that_it_replaces": -2.5, "nearest_neighbours": [{"element": "Al", "count": 4, "mean_charge": 2.46, "in_the_perfect_crystal": 2.5}]}}}, "second_code": {"method": "Our DFT code repeated the stable states in r²SCAN as single points on VASP's structures and spins, with its own PAW files and its own energies of the elements. It then searched each for a lower electronic state, with the spin free and the atoms held. The structures, the band edges, any change in a larger supercell and any hydrogen-like estimate are taken from the first calculation, so those aren't checked.", "levels_above_valence_band": {"(+6/+3)": {"VASP_eV": 0.18, "dft_eV": 0.21, "difference_as_percent_of_the_gap": 0.6}, "(+3/+2)": {"VASP_eV": 0.36, "dft_eV": 0.38, "difference_as_percent_of_the_gap": 0.3}, "(+2/+1)": {"VASP_eV": 0.74, "dft_eV": 0.73, "difference_as_percent_of_the_gap": -0.1}, "(+1/0)": {"VASP_eV": 1.43, "dft_eV": 1.41, "difference_as_percent_of_the_gap": -0.3}}, "formation_energy_from_the_elements_in_mid_gap": {"VASP_eV": 5.86, "dft_eV": 5.7, "difference_as_percent": -2.8}, "search_by_charge": {"+6": "It found no state more than 0.05 eV lower.", "+3": "It found no state more than 0.05 eV lower.", "+2": "It found no state more than 0.05 eV lower.", "+1": "It found no state more than 0.05 eV lower.", "0": "It found no state more than 0.05 eV lower."}}, "g0w0": {"method": "Our DFT code ran G₀W₀ from r²SCAN, without spin–orbit coupling, on the host's own cell, with a k-mesh of 5×5×3, and on the defect's closed shells, with the supercell's 64 sites and one k-point. A closed shell's quasiparticle gives the level with the atoms held, and our own code corrects that for the cell's size, taking its charge as a point. VASP's energy of the relaxation that follows is added where an electron leaves, and subtracted where one arrives. A level that takes several electrons at once is the mean of its steps. These levels weren't converged in the cell's size or checked against measurements, and a d or f level can depend strongly on the functional from which G₀W₀ starts.", "host's_gap_eV": 6.4, "levels": {"(+1/0)": {"r²SCAN's_level_as_percent_of_HSE06's_gap": 26, "G₀W₀'s_level_above_its_valence_band_eV": 1.49, "as_percent_of_its_gap": 23, "steps": [{"from_charge": 0, "to_charge": 1, "G₀W₀'s_level_with_the_atoms_held_eV": 0.8, "r²SCAN's_relaxation_energy_eV": 0.6, "change_in_a_larger_supercell_eV": 0.09}]}}}}, "HSE06": {"method": {"name": "HSE06 supercell at one k-point, with the atoms relaxed from where r²SCAN left them after a search in PBEsol, and from the structures that were supplied afterwards, and corrected for its size, with r²SCAN's changes of energy in a larger supercell of 156 atoms", "program": "Our DFT code, after the semilocal runs in VASP 6.6.1, with our own scripts for the search, the relaxations and the size correction", "known_error": "As it's run here, against 18 measured levels of s and p elements on a site (13 in Si or Ge), this method was 0.08 eV off on average, or 9% of the gap (36% at worst), and mostly too high, where guessing mid-gap is 32% off. That passed our mark. The tests of the method as it's run here weren't blind: the calculation, and our rules for which values count, were refined after results on those cases had been seen, though nothing was fitted to them."}, "values": {"host_band_gap_eV": 5.6, "stable_charges": [6, 3, 2, 1, 0], "further_charges_may_be_stable": true, "transition_levels": [{"charges": "+6/+3", "above_valence_band_eV": 0.25, "below_conduction_band_eV": 5.35}, {"charges": "+3/+2", "above_valence_band_eV": 0.49, "below_conduction_band_eV": 5.11}, {"charges": "+2/+1", "above_valence_band_eV": 0.54, "below_conduction_band_eV": 5.06}, {"charges": "+1/0", "above_valence_band_eV": 1.25, "below_conduction_band_eV": 4.35}]}}, "DD-RSH-CAM": {"method": {"name": "DD-RSH-CAM supercell at one k-point, with the atoms relaxed from where r²SCAN left them after a search in PBEsol, and from the structures that were supplied afterwards, and corrected for its size, with r²SCAN's changes of energy in a larger supercell of 156 atoms", "program": "Our DFT code, after the semilocal runs in VASP 6.6.1, with our own scripts for the search, the relaxations and the size correction", "known_error": "As it's run here, against 16 measured levels of s and p elements on a site (13 in Si or Ge), this method was 0.10 eV off on average, or 10% of the gap (42% at worst), and mostly too high, where guessing mid-gap is 31% off. That passed our mark. It gave no value for 2 more. The tests of the method as it's run here weren't blind: the calculation, and our rules for which values count, were refined after results on those cases had been seen, though nothing was fitted to them."}, "values": {"host_band_gap_eV": 6.4, "stable_charges": [6, 3, 1, 0, -1], "further_charges_may_be_stable": true, "transition_levels": [{"charges": "+6/+3", "above_valence_band_eV": 0.87, "below_conduction_band_eV": 5.52}, {"charges": "+3/+1", "above_valence_band_eV": 1.12, "below_conduction_band_eV": 5.28}, {"charges": "+1/0", "above_valence_band_eV": 1.79, "below_conduction_band_eV": 4.61}, {"charges": "0/-1", "above_valence_band_eV": 6.35, "below_conduction_band_eV": 0.05}], "capture_of_a_carrier": {"charge_before": 1, "captures": "electron", "zero_phonon_line_eV": 4.61, "relaxation_energy_eV": 0.72, "mean_phonon_energy_meV": 78, "huang_rhys_factor": 9.3, "classical_barrier_to_nonradiative_capture_eV": 5.26, "emission_peak_if_radiative_eV": 3.89, "emission_width_at_300_K_eV": 0.58}}}}, "formation_energy_from_the_elements_in_mid_gap": {"about": "The guest comes from its element at 0 K, and any atom that it replaces returns to its own, so no compound limits their chemical potentials. The Fermi level is in the middle of HSE06's gap, and each method has its own lowest charge there. The elements have r²SCAN's structures and magnetic orders in each method, but for weak moments and moves worth under 0.05 eV, and any change that r²SCAN found in a larger supercell is added in each. Unless it's noted otherwise, the r²SCAN and rev-vdW-DF2 values are VASP's, shifted by our DFT code's difference from it on single points in r²SCAN. The HSE06 value comes from the same code and supercells as its levels, with no dispersion forces. The rev-vdW-DF2 value comes from single points in VASP on r²SCAN's structures and spins, at each charge within 0.5 eV of the lowest in r²SCAN. HSE06's and rev-vdW-DF2's formation energies haven't been checked against measurements.", "r²SCAN": {"program": "VASP, shifted towards our DFT code", "charge": 0, "energy_eV": 5.7}, "HSE06": {"program": "our DFT code", "charge": 0, "energy_eV": 5.4, "by_charge_with_fermi_level_at_valence_band_top_eV": {"+6": 2.38, "+3": 3.12, "+2": 3.61, "+1": 4.15, "0": 5.4}}, "rev-vdW-DF2": {"program": "VASP, shifted towards our DFT code", "charge": 0, "energy_eV": 5.76}, "agreement": {"on_the_sign": "they agree", "spread_eV": 0.36, "spread_as_percent_of_the_mean_size": 6}}, "explaining_quantities": {"about": "These are for the first supercell, and the charges that came out stable, except those whose energy is only an estimate. Each functional relaxes from the last one's structure, and stops once it's predicted to gain under 8 meV more (16 in r²SCAN, after its first step), so distances may be a few hundredths of an Å off its own minimum, or still the last one's. One k-point can split bonds that should be equal, by as much as 6% for a soft centre in a narrow gap, and so a splitting of that size doesn't show a real distortion. A guest's move off its site may be false too. Orbitals are Kohn–Sham ones at the supercell's one k-point, which misses the band edges, and count from that functional's own valence-band top with no correction for the cell's charge, so they aren't transition levels. The nearest atoms needn't all be bonded.", "host_band_edges_on_r²SCAN's_structure_with_the_mean_potentials_aligned": {"r²SCAN": {"valence_band_top_eV": 0.0, "conduction_band_bottom_eV": 4.91}, "HSE06": {"valence_band_top_eV": -0.65, "conduction_band_bottom_eV": 4.95}}, "host_static_permittivity_in_r²SCAN_principal_values": [7.8, 7.8, 9.2], "r²SCAN": {"moments_and_shares": "within VASP's atomic spheres", "nearest_atoms_of_the_replaced_atom_Å": {"Al": [1.89, 1.89, 1.89, 1.9]}, "by_charge": {"+6": {"nearest_atoms_Å": {"N": [1.87, 1.9, 1.9], "Al": [2.58]}, "guest_off_its_site_Å": 1.44, "largest_move_of_a_host_atom_Å": 1.73, "the_cell's_moment_μB": 0, "highest_filled_orbital": {"eV": -0.14, "percent_on_the_guest": 0}, "lowest_empty_orbital": {"eV": 3.62, "percent_on_the_guest": 29}}, "+3": {"is_settled": false, "nearest_atoms_Å": {"N": [2.0], "Al": [2.26, 2.48, 2.49, 2.49]}, "guest_off_its_site_Å": 0.52, "largest_move_of_a_host_atom_Å": 0.92, "the_cell's_moment_μB": 1, "moment_on_the_guest_μB": 0.3, "highest_filled_orbital": {"eV": 0.39, "percent_on_the_guest": 38}, "lowest_empty_orbital": {"eV": 1.22, "percent_on_the_guest": 45}}, "+2": {"nearest_atoms_Å": {"Al": [2.29, 2.34, 2.34, 2.47]}, "guest_off_its_site_Å": 0.18, "largest_move_of_a_host_atom_Å": 0.74, "the_cell's_moment_μB": 2, "moment_on_the_guest_μB": 0.58, "highest_filled_orbital": {"eV": 0.39, "percent_on_the_guest": 39}, "lowest_empty_orbital": {"eV": 1.05, "percent_on_the_guest": 44}}, "+1": {"no_atom_moved_in_this_functional": true, "nearest_atoms_Å": {"Al": [2.27, 2.3, 2.31, 2.31]}, "guest_off_its_site_Å": 0.13, "largest_move_of_a_host_atom_Å": 0.53, "the_cell's_moment_μB": 1, "moment_on_the_guest_μB": 0.29, "highest_filled_orbital": {"eV": 0.6, "percent_on_the_guest": 37}, "lowest_empty_orbital": {"eV": 1.11, "percent_on_the_guest": 45}}, "0": {"nearest_atoms_Å": {"Al": [2.21, 2.21, 2.22, 2.26]}, "guest_off_its_site_Å": 0.04, "largest_move_of_a_host_atom_Å": 0.41, "the_cell's_moment_μB": 0, "highest_filled_orbital": {"eV": 0.74, "percent_on_the_guest": 41}, "lowest_empty_orbital": {"eV": 5.63, "percent_on_the_guest": 0}}}}, "HSE06": {"moments_and_shares": "Hirshfeld's and Voronoi's, in our DFT code", "nearest_atoms_of_the_replaced_atom_Å": {"Al": [1.89, 1.89, 1.89, 1.9]}, "by_charge": {"+6": {"nearest_atoms_Å": {"N": [1.86, 1.89, 1.89], "Al": [2.57]}, "guest_off_its_site_Å": 1.45, "largest_move_of_a_host_atom_Å": 1.73, "the_cell's_moment_μB": 0, "highest_filled_orbital": {"eV": -0.14, "percent_on_the_guest": 0}, "lowest_empty_orbital": {"eV": 4.44, "percent_on_the_guest": 17}}, "+3": {"nearest_atoms_Å": {"N": [1.96], "Al": [2.28, 2.49, 2.51]}, "guest_off_its_site_Å": 0.53, "largest_move_of_a_host_atom_Å": 0.93, "the_cell's_moment_μB": 1, "moment_on_the_guest_μB": 0.45, "highest_filled_orbital": {"eV": 0.53, "percent_on_the_guest": 36}, "lowest_empty_orbital": {"eV": 2.04, "percent_on_the_guest": 43}}, "+2": {"nearest_atoms_Å": {"Al": [2.3, 2.36, 2.37, 2.48]}, "guest_off_its_site_Å": 0.18, "largest_move_of_a_host_atom_Å": 0.76, "the_cell's_moment_μB": 2, "moment_on_the_guest_μB": 0.87, "highest_filled_orbital": {"eV": 0.5, "percent_on_the_guest": 37}, "lowest_empty_orbital": {"eV": 1.83, "percent_on_the_guest": 42}}, "+1": {"nearest_atoms_Å": {"Al": [2.25, 2.31, 2.33, 2.34]}, "guest_off_its_site_Å": 0.14, "largest_move_of_a_host_atom_Å": 0.54, "the_cell's_moment_μB": 1, "moment_on_the_guest_μB": 0.44, "highest_filled_orbital": {"eV": 0.77, "percent_on_the_guest": 35}, "lowest_empty_orbital": {"eV": 2.0, "percent_on_the_guest": 43}}, "0": {"nearest_atoms_Å": {"Al": [2.23, 2.23, 2.23, 2.27]}, "guest_off_its_site_Å": 0.05, "largest_move_of_a_host_atom_Å": 0.42, "the_cell's_moment_μB": 0, "highest_filled_orbital": {"eV": 0.88, "percent_on_the_guest": 37}, "lowest_empty_orbital": {"eV": 6.31, "percent_on_the_guest": 0}}}}, "DD-RSH-CAM": {"moments_and_shares": "Hirshfeld's and Voronoi's, in our DFT code", "nearest_atoms_of_the_replaced_atom_Å": {"Al": [1.89, 1.89, 1.89, 1.9]}, "by_charge": {"+6": {"nearest_atoms_Å": {"N": [1.85, 1.88, 1.88], "Al": [2.57]}, "guest_off_its_site_Å": 1.48, "largest_move_of_a_host_atom_Å": 1.74, "the_cell's_moment_μB": 0, "highest_filled_orbital": {"eV": -0.17, "percent_on_the_guest": 0}, "lowest_empty_orbital": {"eV": 5.51, "percent_on_the_guest": 16}}, "+3": {"nearest_atoms_Å": {"N": [1.94], "Al": [2.27, 2.49, 2.53]}, "guest_off_its_site_Å": 0.54, "largest_move_of_a_host_atom_Å": 0.93, "the_cell's_moment_μB": 1, "moment_on_the_guest_μB": 0.47, "highest_filled_orbital": {"eV": 0.67, "percent_on_the_guest": 38}, "lowest_empty_orbital": {"eV": 3.06, "percent_on_the_guest": 44}}, "+1": {"nearest_atoms_Å": {"Al": [2.27, 2.31, 2.32, 2.33]}, "guest_off_its_site_Å": 0.14, "largest_move_of_a_host_atom_Å": 0.54, "the_cell's_moment_μB": 1, "moment_on_the_guest_μB": 0.45, "highest_filled_orbital": {"eV": 0.83, "percent_on_the_guest": 36}, "lowest_empty_orbital": {"eV": 2.89, "percent_on_the_guest": 43}}, "0": {"nearest_atoms_Å": {"Al": [2.23, 2.23, 2.24, 2.28]}, "guest_off_its_site_Å": 0.05, "largest_move_of_a_host_atom_Å": 0.43, "the_cell's_moment_μB": 0, "highest_filled_orbital": {"eV": 1.0, "percent_on_the_guest": 38}, "lowest_empty_orbital": {"eV": 7.23, "percent_on_the_guest": 0}}, "-1": {"nearest_atoms_Å": {"Al": [2.24, 2.24, 2.29, 2.3]}, "guest_off_its_site_Å": 0.13, "largest_move_of_a_host_atom_Å": 0.54, "the_cell's_moment_μB": 1, "moment_on_the_guest_μB": 0.0, "highest_filled_orbital": {"eV": 4.5, "percent_on_the_guest": 0}, "lowest_empty_orbital": {"eV": 7.25, "percent_on_the_guest": 0}}}}}, "structure": {"host": {"relaxed_in": "r²SCAN", "relaxed_by": "our DFT code", "cell": {"a": 3.107, "c": 4.979}, "sites": [["Al", "2b", "1/3", "2/3", 0], ["N", "2b", "1/3", "2/3", 0.3816]], "starting_structure": "a measured one from the Crystallography Open Database"}, "defect_in_r²SCAN": {"supercell_vectors_Å": [[7.768, 2.691, -4.979], [-1.554, 8.072, -4.979], [7.768, 2.691, 4.979]], "the_16_nearest_atoms_from_the_guest_by_charge_Å": {"+6": [["N", 0.01, 0.32, -1.85], ["N", 1.4, 1.23, 0.37], ["N", -1.4, 1.24, 0.35], ["Al", 0.01, 1.78, 1.86], ["Al", -1.62, 1.33, -1.73], ["Al", 1.63, 1.32, -1.74], ["Al", 0.02, -1.44, -2.48], ["Al", -1.74, -2.43, 0.95], ["Al", 1.81, -2.44, 0.98], ["N", 0.01, 0.46, 3.18], ["Al", -3.1, 0.36, 0.88], ["Al", 3.1, 0.35, 0.91], ["N", -3.07, -1.4, 0.27], ["N", 3.1, -1.4, 0.26], ["N", -1.54, -2.34, -2.29], ["N", 1.6, -2.33, -2.28]], "+3, not settled": [["N", 1.04, -0.6, -1.6], ["Al", 1.63, -0.94, 1.26], ["Al", -0.39, 0.22, -2.44], ["Al", -0.31, 2.25, 1.03], ["Al", -2.1, -0.86, 1.03], ["N", 1.32, -2.61, 0.49], ["N", 2.92, 0.17, 0.49], ["N", -0.32, 2.06, -2.24], ["N", -1.94, -0.75, -2.24], ["Al", 2.81, 0.2, -1.41], ["Al", 1.23, -2.54, -1.41], ["N", 1.27, 2.89, 0.37], ["N", -1.87, -2.54, 0.37], ["Al", -0.37, 0.21, 3.43], ["N", 1.29, -0.74, 3.14], ["Al", 1.24, 2.85, -1.54]], "+2": [["Al", 1.83, -1.05, 0.88], ["Al", -1.91, -1.0, 0.91], ["Al", -0.09, 2.16, 0.91], ["Al", -0.03, 0.02, -2.47], ["N", 1.58, -0.91, -2.4], ["N", -1.64, -0.9, -2.39], ["N", -0.04, 1.87, -2.39], ["N", -1.6, -2.67, 0.18], ["N", 1.52, 2.72, 0.18], ["N", 1.58, -2.74, 0.18], ["N", 3.17, 0.01, 0.18], ["N", -1.64, 2.79, 0.18], ["N", -3.24, 0.03, 0.18], ["N", 1.55, -0.89, 2.74], ["Al", -0.03, 0.02, 3.27], ["N", -1.61, -0.87, 2.74]], "+1": [["Al", 1.81, -1.05, 0.86], ["Al", -0.02, 0.03, -2.3], ["Al", -1.89, -0.98, 0.88], ["Al", -0.09, 2.14, 0.87], ["N", 1.58, -0.91, -2.49], ["N", -1.64, -0.89, -2.48], ["N", -1.6, -2.66, 0.13], ["N", -0.05, 1.88, -2.48], ["N", 1.51, 2.73, 0.13], ["N", 1.58, -2.74, 0.13], ["N", 3.16, 0.01, 0.13], ["Al", -0.03, 0.02, 3.18], ["N", -3.24, 0.03, 0.13], ["N", -1.64, 2.8, 0.12], ["N", 1.57, -0.9, 2.72], ["N", -0.05, 1.87, 2.71]], "0": [["Al", -0.01, 2.08, 0.75], ["Al", -1.81, -1.03, 0.75], ["Al", 1.81, -1.04, 0.75], ["Al", -0.01, 0.0, -2.26], ["Al", -0.01, 0.01, 3.06], ["N", 1.6, -0.92, -2.56], ["N", -0.01, 1.85, -2.56], ["N", -1.62, -0.92, -2.56], ["N", 1.57, 2.77, 0.05], ["N", -1.61, -2.74, 0.05], ["N", 3.19, -0.02, 0.04], ["N", 1.61, -2.76, 0.04], ["N", -1.59, 2.78, 0.04], ["N", -3.2, -0.01, 0.04], ["N", 1.6, -0.93, 2.62], ["N", -0.01, 1.86, 2.62]]}}}, "notes": {"on all the methods": ["Charges from +6 to −2 were calculated, in a supercell of 64 atoms whose images lie 9.6 Å apart. There, at one mean-value k-point, away from Γ, VASP relaxed 101 defect structures with PBEsol, and then, with r²SCAN, the best at each charge that the defect held. A relaxation stops, often at its first step in the second functional, once it is predicted to gain under 4 meV more in the first or 8 meV in the second (16 after its first step), and that gain is counted. One that runs out of steps may have up to 50 meV left. The size correction (after Kumagai and Oba) uses a static permittivity of 7.8 to 9.2 by axis. Of the structures in PBEsol, 40 began from random distortions, at charges of +6, +3, +2, +1, 0 and −1. Where PBEsol left other forms near the best there, the lowest few were relaxed in r²SCAN too. Last, twelve in PBEsol began from the best structure of a nearby charge. That stage found no clearly lower state that is counted. Since the first supercell's size can decide between close structures, one more of them, at a charge of +6, was relaxed in r²SCAN in a larger one too. For the charge +6 such a structure lies 0.41 eV (7% of HSE06's gap) below the earlier choice there, and 0.14 eV above it in the first supercell. It takes that one's place in both cells. Unless it was supplied later, a structure that was replaced didn't go on to the hybrids, in which it could be the lower. After all that, one more structure was supplied, since other runs of ours suggested a lower state or a further stable charge. At +5 there was one from an earlier pass of this study, which the present one had replaced or dropped. That one was relaxed in r²SCAN in the first supercell and, if it was sound there, in the larger one, which decides. That lowered r²SCAN's own state by 0.72 eV at +5. No such find was supplied at other charges, whose changes in the larger supercell stay as they were.", "No charge more positive than +6 was calculated, though it may reach one, so a level may be missing, and the formation energy too high.", "An electron that might trap itself beside it wasn't sought.", "Only the nearest neighbours are listed, so longer bonds may be left out.", "Every value leaves out spin–orbit coupling, which in r²SCAN hardly changes the host's gap.", "The host was relaxed with its symmetry kept. On a coarser k-mesh that both codes took, VASP's gap with the supercell's PAW files differs from our DFT code's in HSE06 by −0.013 eV (−0.2%), and in DD-RSH-CAM by −0.056 eV (−0.9%). The conduction-band bottom is set by our DFT code's gap, so depths below it from VASP's cells would change by as much against VASP's own.", "DD-RSH-CAM's share of exact exchange comes from the electronic permittivity in r²SCAN, and wasn't made self-consistent. Fitted to the screening in the random-phase approximation on r²SCAN's bands, its inverse range is 1.43 Å⁻¹.", "The search can still miss a lower structure. In 91 settled defects of a random sample, twelve further random starting structures at each charge that they held lowered the least energy at some Fermi level by over 0.1 eV in 11, in r²SCAN's first supercell. The median of those falls was 0.4 eV (17% of the gap), and the largest 1.9 eV. Counting unstable charges too, 27 of 424 states fell by over 0.1 eV. This record's values include no such further random structures.", "To scale any error here, 0.1 eV is 1.8% of this crystal's gap in HSE06. The tests and other runs of ours that the methods' notes cite mostly used earlier builds of the programs."], "on r²SCAN": ["Aligned by the mean electrostatic potential, HSE06's valence-band top lies 0.65 eV below r²SCAN's, and its conduction-band bottom 0.04 eV above r²SCAN's, whose gap is 4.91 eV with the supercell's settings. Unless it is said below, a deep level stays put while those edges move, so its depth changes by that edge's shift.", "With r²SCAN, VASP also relaxed the states that are stable or nearly so in a larger supercell, of 156 atoms whose images lie 12.3 Å apart, and corrected them likewise. That changed their energies by +0.38 eV at +6, +0.27 eV at +5, −0.21 eV at +4, −0.12 eV at +3, −0.05 eV at +2, −0.17 eV at +1, −0.07 eV at 0 and 0.00 eV at −1. The results include those changes, while the structures and the relaxation that follows a capture are the first cell's. Any other charge takes the change of the nearest one that was repeated, or of that one's earlier structure where the larger cell chose another. Counting from the valence-band top, and with the structures that the larger cell chose, the first cell alone gave (+6/+2) at 0.33 eV; (+2/+1) at 0.86 eV; (+1/0) at 1.34 eV. A still larger cell might move (+6/+3) and (+2/+1) by up to as much again, either way.", "The level (+6/+3) takes more than one electron at once (negative U), and there the charge +5 lies 0.62 eV higher and +4 lies 0.20 eV higher. No negative state was found to be stable in the gap (though the crossing (0/−1) lies only 0.15 eV inside the conduction band).", "At a charge of 0, it has 4 Al at 2.21 to 2.26 Å, where N had 4 Al at 1.89 Å. At a charge of +1, with one unpaired electron and 43% of the atoms' spin on one As, it has 4 Al at 2.27 to 2.31 Å, where N had 4 Al at 1.89 Å. At a charge of +2, with two unpaired electrons and 43% of the atoms' spin on one As, it has 4 Al at 2.29 to 2.47 Å, where N had 4 Al at 1.89 Å, and one Al atom has moved 0.7 Å away from the defect's site. At a charge of +3, with one unpaired electron and 46% of the atoms' spin on one As, it has 1 N at 2.00 Å and 1 Al at 2.26 Å, where N had 4 Al at 1.89 Å (of which 3 Al are now 2.49 Å away), and lies 0.5 Å off the site, and one Al atom has moved 0.9 Å away from the defect's site. At a charge of +6, it has 3 N at 1.87 to 1.90 Å, where N had 4 Al at 1.89 Å (of which 4 Al are now 2.58 to 3.19 Å away), and lies 1.4 Å off the site, and one Al atom has moved 1.7 Å away from the defect's site.", "The atoms then move, by 1.4 amu^½ Å in mass-weighted distance, and give 0.63 eV to phonons, so the emission peaks at 3.54 eV. Of that relaxation, 0.23 eV is the correction for the cell's size, mostly for the ions' polarisation beyond it. The motion and its forces are only those within the cell. By the forces that set off that motion, the phonons' mean energy is 75 meV, and so the Huang–Rhys factor is 8.4. That makes the band 0.51 eV wide at half its height in the cold, and 0.54 eV at 300 K. The two states' parabolas cross 5.0 eV up, which is the classical barrier to capture without light. Any error in HSE06's gap passes into these energies. Stiff modes rule the phonons' mean energy, so the Huang–Rhys factor is a lower bound. In our tests of an earlier version of this method in GaN, emission peaks were 0.15 to 0.9 eV too low, or 4 to 26% of its gap.", "The spin isn't settled, since in the first supercell, with three unpaired electrons the charge of +3 lies only about 0.10 eV higher than with one. That near the valence-band top, and at so high a charge, (+6/+3) may not lie in the gap at all, given the error of the correction for the cell's size. At a charge of +6 the correction for the cell's size is 8.1 eV. It takes the charge as a point, and hasn't been tested here at so high a charge, so what rests on that state is less sure than usual.", "N₂ is taken as no richer than at 1000 K and 1 bar, and all else is at 0 K.", "The size correction reaches 8.1 eV in the first supercell, so the energy at a charge of +6, +5, +4 and +3 is less sure. The level (+6/+3) lies inside r²SCAN's own valence band, and would leave the gap if it moved with that edge to HSE06's. The level (+3/+2) lies inside r²SCAN's own valence band, and would leave the gap if it moved with that edge to HSE06's. HSE06 often makes so wide a gap too narrow, by a few tenths of an eV or, in the widest, by over 2 eV, so levels may lie further from one edge or both than is given, and one just inside the true gap may be missed. The edges' error also passes into the formation energies of charged states, and of those with a shallow or localised carrier.", "The chemical potentials rest on energies at 0 K in r²SCAN, by our DFT code, of the elements, the host and any competing phases, each relaxed within its symmetry and searched for lower magnetic states in small cells. Those phases were picked from lists of known and predicted crystals by earlier calculations and learned potentials' estimates, so one may have been missed. Unmeasured cells that seem to be only the host with a little of the guest weren't counted.", "The formation energy depends only on the difference between the two chemical potentials, and other pairs may give the same."], "on HSE06": ["Our DFT code then relaxed the perfect cell and twelve of the defect's structures in HSE06, on the same lattice. The perfect cell's atoms hardly moved. The valence-band top and the gap of 5.60 eV are HSE06's by our DFT code for the crystal's own cell, whose atoms were relaxed likewise, but on a k-mesh and with its symmetry kept. That hardly changed the gap.", "At each structure's end our DFT code searched for a lower electronic state, with the net spin free. The atoms were held in that search, so it can miss a state that is lower only once they have moved. For the states that count it found none more than 0.03 eV lower.", "Last, this hybrid relaxed the defect straight from each supplied structure. At +5 that gave the state that counts, whose gain on relaxing is from there.", "With r²SCAN, VASP also relaxed the states that are stable or nearly so in a larger supercell, of 156 atoms whose images lie 12.3 Å apart, and corrected them likewise. That changed their energies by +0.38 eV at +6, +0.27 eV at +5, −0.21 eV at +4, −0.12 eV at +3, −0.05 eV at +2, −0.17 eV at +1, −0.07 eV at 0 and 0.00 eV at −1. HSE06 wasn't run in that cell, and its energies at those charges are given the same changes. A still larger cell might move a level by up to as much again, either way. Any other charge takes the change of the nearest one that was repeated, or of that one's earlier structure where the larger cell chose another.", "As the Fermi level rises through the gap, the defect's charge goes from +6 to +3, then +2, then +1, then 0. (+6/+3) lies 0.25 eV above the valence-band top and 5.35 eV below the conduction-band bottom. No negative state was found to be stable in the gap (though the crossing (0/−1) lies only 0.12 eV inside the conduction band).", "Counting from the valence-band top, the study from r²SCAN's energies, in the same gap, has (+6/+3) at 0.18 eV; (+3/+2) at 0.36 eV; (+2/+1) at 0.74 eV; (+1/0) at 1.43 eV.", "At a charge of 0, it has 4 Al at 2.23 to 2.27 Å, where N had 4 Al at 1.89 Å. At a charge of +1, with one unpaired electron and 44% of the atoms' spin on one As, it has 4 Al at 2.25 to 2.34 Å, where N had 4 Al at 1.89 Å. At a charge of +2, with two unpaired electrons and 43% of the atoms' spin on one As, it has 4 Al at 2.30 to 2.48 Å, where N had 4 Al at 1.89 Å, and one Al atom has moved 0.8 Å away from the defect's site. At a charge of +3, with one unpaired electron and 45% of the atoms' spin on one As, it has 1 N at 1.96 Å and 1 Al at 2.28 Å, where N had 4 Al at 1.89 Å (of which 3 Al are now 2.50 Å away), and lies 0.5 Å off the site, and one Al atom has moved 0.9 Å away from the defect's site. At a charge of +6, it has 3 N at 1.86 to 1.89 Å, where N had 4 Al at 1.89 Å (of which 4 Al are now 2.57 to 3.20 Å away), and lies 1.5 Å off the site, and one Al atom has moved 1.7 Å away from the defect's site.", "At a charge of +4 it can rearrange, but the best such structure that was found misses being stable by 0.12 eV where it comes nearest: it has 2 N at 1.91 to 2.06 Å and 1 Al at 2.27 Å, where N had 4 Al at 1.89 Å (of which 3 Al are now 2.53 to 2.99 Å away), and lies 0.9 Å off the site, and 2 Al atoms have moved 0.8 to 0.9 Å away from the defect's site.", "The defect's own relaxation in HSE06 gained 0.01 eV at +6, 0.02 eV at +5, 0.19 eV at +4, 0.02 eV at +3, 0.01 eV at +2, 0.01 eV at +1, 0.01 eV at 0, 0.01 eV at −1 and 0.01 eV at −2.", "Of that relaxation, 0.24 eV is the correction for the cell's size, mostly for the ions' polarisation beyond it. The motion and its forces are only those within the cell. By the forces that set off that motion, the phonons' mean energy is 76 meV, and so the Huang–Rhys factor is 10. That makes the band 0.57 eV wide at half its height in the cold, and 0.60 eV at 300 K. The two states' parabolas cross 4.2 eV up, which is the classical barrier to capture without light. Any error in HSE06's gap passes into these energies. Stiff modes rule the phonons' mean energy, so the Huang–Rhys factor is a lower bound. This hybrid's light, as it's calculated here, wasn't checked against measurement.", "That near the valence-band top, and at so high a charge, (+6/+3) may not lie in the gap at all, given the error of the correction for the cell's size. At a charge of +6 the correction for the cell's size is 6.7 eV. It takes the charge as a point, and hasn't been tested here at so high a charge, so what rests on that state is less sure than usual.", "The charge +2 is stable by only 0.03 eV, which is within this method's error, so it may not be stable at all. HSE06 often makes so wide a gap too narrow, by a few tenths of an eV or, in the widest, by over 2 eV, so levels may lie further from one edge or both than is given, and one just inside the true gap may be missed."], "on DD-RSH-CAM": ["Our DFT code then relaxed the perfect cell and twelve of the defect's structures in DD-RSH-CAM, on the same lattice. The perfect cell's atoms hardly moved. The valence-band top and the gap of 6.40 eV are DD-RSH-CAM's by our DFT code for the crystal's own cell, whose atoms were relaxed likewise, but on a k-mesh and with its symmetry kept. That hardly changed the gap. DD-RSH-CAM's share of exact exchange falls from 100% at short range to 24% at long range, which is the inverse of the crystal's electronic permittivity, and is half way between at 0.3 Å.", "At each structure's end our DFT code searched for a lower electronic state, with the net spin free. The atoms were held in that search, so it can miss a state that is lower only once they have moved. For the states that count it found none more than 0.03 eV lower.", "Last, this hybrid relaxed the defect straight from each supplied structure. At +5 that gave the state that counts, whose gain on relaxing is from there.", "With r²SCAN, VASP also relaxed the states that are stable or nearly so in a larger supercell, of 156 atoms whose images lie 12.3 Å apart, and corrected them likewise. That changed their energies by +0.38 eV at +6, +0.27 eV at +5, −0.21 eV at +4, −0.12 eV at +3, −0.05 eV at +2, −0.17 eV at +1, −0.07 eV at 0 and 0.00 eV at −1. DD-RSH-CAM wasn't run in that cell, and its energies at those charges are given the same changes. A still larger cell might move a level by up to as much again, either way. Any other charge takes the change of the nearest one that was repeated, or of that one's earlier structure where the larger cell chose another.", "As the Fermi level rises through the gap, the defect's charge goes from +6 to +3, then +1, then 0, then −1. (+6/+3) lies 0.87 eV above the valence-band top and 5.52 eV below the conduction-band bottom. It takes more than one electron at once (negative U), and there the charge +5 lies 0.82 eV higher and +4 lies 0.16 eV higher. (+3/+1) lies 1.12 eV above the valence-band top and 5.28 eV below the conduction-band bottom. It takes more than one electron at once, but there the charge +2 lies 0.02 eV higher, so near that a negative U isn't shown. (+1/0) lies 1.79 eV above the valence-band top and 4.61 eV below the conduction-band bottom. (0/−1) lies 6.35 eV above the valence-band top and 0.05 eV below the conduction-band bottom.", "Counting from the valence-band top, the study from r²SCAN's energies, in HSE06's gap of 5.6 eV, has (+6/+3) at 0.18 eV; (+3/+2) at 0.36 eV; (+2/+1) at 0.74 eV; (+1/0) at 1.43 eV.", "At a charge of 0, it has 4 Al at 2.23 to 2.28 Å, where N had 4 Al at 1.89 Å. At a charge of +1, with one unpaired electron and 45% of the atoms' spin on one As, it has 4 Al at 2.27 to 2.33 Å, where N had 4 Al at 1.89 Å. At a charge of −1, with one unpaired electron and 46% of the atoms' spin on three Al, it has 4 Al at 2.24 to 2.30 Å, where N had 4 Al at 1.89 Å. At a charge of +3, with one unpaired electron and 47% of the atoms' spin on one As, it has 1 N at 1.94 Å and 1 Al at 2.27 Å, where N had 4 Al at 1.89 Å (of which 3 Al are now 2.49 to 2.53 Å away), and lies 0.5 Å off the site, and one Al atom has moved 0.9 Å away from the defect's site. At a charge of +6, it has 3 N at 1.85 to 1.88 Å, where N had 4 Al at 1.89 Å (of which 4 Al are now 2.57 to 3.23 Å away), and lies 1.5 Å off the site, and one Al atom has moved 1.7 Å away from the defect's site.", "At a charge of +4 it can rearrange, but the best such structure that was found misses being stable by 0.16 eV where it comes nearest: it has 2 N at 1.90 to 2.03 Å and 1 Al at 2.27 Å, where N had 4 Al at 1.89 Å (of which 3 Al are now 2.54 to 3.04 Å away), and lies 1.0 Å off the site, and 2 Al atoms have moved 0.8 to 0.9 Å away from the defect's site.", "The defect's own relaxation in DD-RSH-CAM gained 0.03 eV at +6, 0.04 eV at +5, 0.26 eV at +4, 0.03 eV at +3, 0.03 eV at +2, 0.02 eV at +1, 0.02 eV at 0, 0.02 eV at −1 and 0.02 eV at −2.", "At a charge of +1 the defect can capture an electron from the conduction-band bottom, which frees 4.61 eV. The atoms then move, by 1.4 amu^½ Å in mass-weighted distance, and give 0.72 eV to phonons, so the emission peaks at 3.89 eV. Of that relaxation, 0.24 eV is the correction for the cell's size, mostly for the ions' polarisation beyond it. The motion and its forces are only those within the cell. By the forces that set off that motion, the phonons' mean energy is 78 meV, and so the Huang–Rhys factor is 9.3. That makes the band 0.56 eV wide at half its height in the cold, and 0.58 eV at 300 K. The two states' parabolas cross 5.3 eV up, which is the classical barrier to capture without light. Any error in DD-RSH-CAM's gap passes into these energies. Stiff modes rule the phonons' mean energy, so the Huang–Rhys factor is a lower bound. This hybrid's light, as it's calculated here, wasn't checked against measurement.", "At a charge of +6 the correction for the cell's size is 6.7 eV. It takes the charge as a point, and hasn't been tested here at so high a charge, so what rests on that state is less sure than usual.", "The level (0/−1) lies so near the conduction-band bottom that the charge −1 may not be stable."]}, "run_times": ["HSE06 single point, with a search for lower states, in our DFT code (64 atoms): 76 s on 8 vCPUs (AMD EPYC).", "HSE06 relaxation, with a search for lower states, in our DFT code, 3 runs (64 atoms): 37 to 256 s each on 8 vCPUs (AMD EPYC, Intel Xeon).", "HSE06 band edges of the host in our DFT code, 2 runs (4 atoms): 5 to 7 s each on 16 vCPUs (AMD EPYC, Intel Xeon).", "HSE06 relaxation of the host's own cell in our DFT code (4 atoms): 16 s on 8 vCPUs (Intel Xeon).", "HSE06 relaxation, with a search for lower states, in our DFT code, 11 runs (64 atoms): 11 to 24 s each on one H200.", "DD-RSH-CAM single point, with a search for lower states, in our DFT code (64 atoms): 127 s on 8 vCPUs (AMD EPYC).", "DD-RSH-CAM relaxation, with a search for lower states, in our DFT code, 3 runs (64 atoms): 60 to 323 s each on 8 vCPUs (AMD EPYC).", "DD-RSH-CAM band edges of the host in our DFT code (4 atoms): 6 s on 16 vCPUs (AMD EPYC).", "DD-RSH-CAM relaxation of the host's own cell in our DFT code (4 atoms): 20 s on 8 vCPUs (Intel Xeon).", "DD-RSH-CAM relaxation, with a search for lower states, in our DFT code, 11 runs (64 atoms): 16 to 54 s each on one H200.", "HSE06 single point, with a search for lower states, in our DFT code (64 atoms): 14 s on one H200.", "DD-RSH-CAM single point, with a search for lower states, in our DFT code (64 atoms): 10 s on one H200.", "HSE06 single point of a reference in our DFT code, 2 runs (2 atoms): 8 to 65 s each on 8 vCPUs (AMD EPYC).", "r²SCAN single point, with a search for lower states, in our DFT code, 6 runs (64 atoms): 21 to 80 s each on 8 vCPUs (AMD EPYC, Intel Xeon).", "r²SCAN single point of a reference in our DFT code, 2 runs (2 atoms): 3 to 7 s each on 8 vCPUs (AMD EPYC).", "G₀W₀ of the host in our DFT code (4 atoms): 4 s on 16 vCPUs (AMD EPYC).", "G₀W₀ of a doped supercell in our DFT code (64 atoms): 50 s on 16 vCPUs (AMD EPYC)."]}